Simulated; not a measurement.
{"film": "amorphous silicon oxycarbide with 9% C and no H", "guest": "K", "method": "Plane-wave PAW DFT in our DFT code, at Γ, in fixed periodic cells with one added atom of the guest. Many starts were proposed by a learned potential, and r²SCAN found every structure here, with a cutoff of 330 eV, coarse grids and a held total spin. Energies are single points at those structures, with a free spin and the program's search for lower electronic states, in r²SCAN, r²SCAN+rVV10 and PBEsol at 570 eV, and in HSE06 and DD-PBE0 at 510 eV. (The cutoffs are smooth, and the program's warnings quote their upper ends, 10% higher.) Another method may prefer another site, spin or path than r²SCAN's. DD-PBE0 is PBE0 with 1/ε∞ of exact exchange, here 0.39. A full shell with a wide gap was tested for a magnetic state only in r²SCAN. There is no spin–orbit coupling, and no thermal or zero-point term. A cell's highest filled and lowest empty Kohn–Sham levels are given where they lie at the guest, shifted for its images, which can put them outside the gap.", "cells": "The film is modelled by 5 periodic cells, with no surface, which were chosen from 12 for a low energy and a wide gap. Each was built from chosen groups, with no dangling bond, by Wooten, Winer and Weaire's bond switching on our own rough springs, at a chosen 2.3 g/cm³, so its chemistry is assumed, and a deposited film has more defects. The learned potential PET-MAD-S 1.6 then relaxed each, with or without a brief anneal, and kept whichever of 50 or more local disturbances lowered it, and r²SCAN+rVV10 relaxed it to zero stress. This record uses 3 of them.", "check_against_measurements": "We found no measured energy of solution or charge level to check these against. Ten ions' bonds in silica, two silicate glasses and As₂Se₃ were a mean of 3.7% from those in X-ray absorption, and mostly too long, which missed our mark of 3%. The measured ions have compensating charges nearby, which these lack, and six are in a glass of another composition.", "known_errors": "Cells scatter by a median 0.14 eV, and in 10 trials another seed's first search moved the stablest energy by a mean of 0.15 eV (each about 6% of a typical one), and at worst by 0.65 eV. In cells four times as large, 9 energies at charge +1 moved by a mean of 0.02 eV (about 1%), 16 at +2 by 0.10 eV (2%), and 10 at higher charges by 0.25 eV (5%), and at worst by 0.53 eV. About a tenth of charged sites have a potential that is centred away from the guest, and can be further off. VASP's r²SCAN, at the same structures, differed from 21 energies of solution by a mean of 0.04 eV (1.5%). A search twice as hard found a site over 0.1 eV lower for 16 of 81 charges, and ended that much higher for 3. Real films have rarer and deeper sites, and other defects, than a few small cells do, and their density may differ.", "film_alone": {"atoms_in_a_cell": {"Si": 42, "C": 10, "O": 64}, "density_g_per_cm3": 2.38, "r²SCAN_permittivity_at_Γ_as_a_median_of_three_cells": {"static": 4.67, "optical": 2.57}, "gap_at_Γ_eV": {"r²SCAN": 5.34, "r²SCAN+rVV10": 5.29, "PBEsol": 4.69, "HSE06": 6.15, "DD-PBE0": 8.11}}, "definitions": "An energy of solution is that of moving one atom from its own crystal (bcc K, relaxed in each semilocal method on a dense mesh), or from the vacuum, to the lowest site found in a cell. Any electrons go to or from the middle of that method's gap. A real contact sets another Fermi level, and each eV higher adds the charge × 1 eV, so a negative energy needn't mean that the metal dissolves. A charge is the whole cell's, and needn't be the guest's oxidation state. Its images are corrected by Kumagai and Oba's scheme. Charges from 0 to +1 were tried. A learned potential relaxed over 100 starts in a cell, in its voids and its bonds, and at each charge r²SCAN relaxed the lowest few and some others. The guest replaces no atom, so a slow reaction with the film could end lower. A charge has values only if r²SCAN leaves no loose electron, hole or spin in the film in at least half of the cells, though the film's own bonds may take up or give a pair of electrons. A level under 0 or over the gap lies in a band. Two of the film's atoms count as bonded up to 0.33 Å over their covalent radii's sum, unless both are Si, Ge, B or P and they share two or more N, O or C neighbours. A bond is listed as broken or made only if their distance also changes by over 0.5 Å, and a metal's contacts with metals, Si or Ge aren't listed.", "stablest_charge_at_mid-gap": {"r²SCAN": "+1", "r²SCAN+rVV10": "+1", "PBEsol": "+1", "HSE06": "+1", "DD-PBE0": "+1"}, "its_mean_energy_of_solution_eV": {"from_its_crystal": {"r²SCAN": -2.38, "r²SCAN+rVV10": -2.55, "PBEsol": -2.25}, "from_the_free_atom": {"r²SCAN": -3.22, "r²SCAN+rVV10": -3.47, "PBEsol": -3.17, "HSE06": -3.17, "DD-PBE0": -3.31}}, "references'_moments_μB": {"the_free_atom": 1.0}, "methods_agree_on": {"the_sign_from_its_crystal": true, "the_sign_from_the_free_atom": true}, "by_charge": {"+1": {"mean_from_its_crystal_eV": {"r²SCAN": -2.38, "r²SCAN+rVV10": -2.55, "PBEsol": -2.25}, "mean_from_the_free_atom_eV": {"r²SCAN": -3.22, "r²SCAN+rVV10": -3.47, "PBEsol": -3.17, "HSE06": -3.17, "DD-PBE0": -3.31}, "r²SCAN_lowest_sites": {"cell 1": {"from_its_crystal_eV": -2.37, "charge_correction_in_that_eV": 0.41, "film's_bonds_changed": "none", "neighbours_Å": "O 2.67, O 2.81, O 2.83, O 3.06, O 3.08, O 3.09, O 3.12, O 3.24", "guest's_Bader_charge_e": 0.92, "cell's_moment_μB": 0, "atoms_within_3.6_Å_of_the_guest_xyz": "O 2.41 -1.16 -0.02; O 1.22 1.22 -2.22; O -1.74 -1.84 -1.26; O -2.47 0.57 -1.70; O 0.02 2.54 1.75; O -2.96 -0.68 0.56; O 0.05 2.99 -0.88; O 2.93 1.35 0.27; Si -2.99 -0.84 -1.05; Si -0.67 3.33 0.50; O -2.14 2.72 0.47; Si 3.50 -0.12 0.57"}, "cell 2": {"from_its_crystal_eV": -2.13, "charge_correction_in_that_eV": 0.43, "film's_bonds_changed": "none", "neighbours_Å": "O 2.76, O 2.78, O 2.84", "guest's_Bader_charge_e": 0.94, "cell's_moment_μB": 0, "atoms_within_3.6_Å_of_the_guest_xyz": "O 0.35 1.09 2.51; O -1.53 -1.80 1.46; O 2.44 0.22 1.44; O -3.09 0.23 1.51; Si 1.91 0.70 2.91"}, "cell 3": {"from_its_crystal_eV": -2.63, "charge_correction_in_that_eV": 0.38, "film's_bonds_changed": "none", "neighbours_Å": "O 2.90, O 2.93, O 2.96, O 3.03, O 3.05, O 3.07, O 3.09, O 3.29", "guest's_Bader_charge_e": 0.92, "cell's_moment_μB": 0, "atoms_within_3.6_Å_of_the_guest_xyz": "O -2.41 -0.17 -1.61; O 2.10 -0.44 -1.99; O -1.12 -0.25 2.73; O -0.47 1.68 -2.48; O 1.69 2.08 -1.45; O 1.76 2.24 1.13; O -0.26 -1.18 -2.84; O 0.90 -1.87 2.55; O -2.28 2.41 0.74; O 1.30 0.54 3.10; Si 0.30 -0.66 3.46"}}}}, "charges_with_no_value": {"0": "In r²SCAN an electron lies in the film, away from the guest, in most or all of the cells."}, "run_times": ["the guest's starting places, by geometry alone, 3 runs: 12 to 14 s each on 4 vCPUs (AMD EPYC).", "relaxations with a learned potential, and not DFT, 12 runs (117 atoms): 6 to 37 s each on one shared H100.", "relaxations at each charge, in r²SCAN at the searches' cutoff, in our DFT code, 3 runs (117 atoms): 565 to 916 s each on 8 vCPUs (AMD EPYC).", "single points in r²SCAN, then r²SCAN+rVV10, then PBEsol, with the search for lower states, in our DFT code, 6 runs (116 to 117 atoms): 46 to 98 s each on 8 vCPUs (AMD EPYC, Intel Xeon).", "single points in HSE06, then DD-PBE0, with the search for lower states, in our DFT code, 6 runs (116 to 117 atoms): 13 to 24 s each on one H200.", "relaxations of the film with the guest taken out, in r²SCAN at the searches' cutoff, in our DFT code, 3 runs (116 atoms): 38 to 48 s each on 4 vCPUs (AMD EPYC).", "the free atom in r²SCAN, in our DFT code (1 atoms): 40 s on 8 vCPUs (AMD EPYC).", "the free atom in r²SCAN+rVV10, in our DFT code (1 atoms): 37 s on 8 vCPUs (AMD EPYC).", "the free atom in PBEsol, in our DFT code (1 atoms): 19 s on 8 vCPUs (AMD EPYC).", "the free atom in HSE06, in our DFT code (1 atoms): 25 s on 8 vCPUs (AMD EPYC).", "the free atom in DD-PBE0, in our DFT code (1 atoms): 61 s on 8 vCPUs (AMD EPYC).", "the guest's own crystal, relaxed in r²SCAN, in our DFT code (1 atoms): 12 s on 8 vCPUs (AMD EPYC).", "the guest's own crystal, relaxed in r²SCAN+rVV10, in our DFT code (1 atoms): 15 s on 8 vCPUs (AMD EPYC).", "the guest's own crystal, relaxed in PBEsol, in our DFT code (1 atoms): 11 s on 8 vCPUs (AMD EPYC)."]}